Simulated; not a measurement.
{"title": "HCl breaking the Si–Ge dimer bond of (*Ge)₂(*GeH)SiH, on Si(100)-(2×1), with one H on each dimer atom", "sort": "cleavage of a dimer bond", "process": "chemical etching, by neutral molecules or atoms in a vacuum, with no ions, light or solvent", "equation": "(*Ge)₂(*GeH)SiH + HCl(g) → (*Ge)₂SiHCl + *GeH₂", "notation": "A star marks an atom that is bound to the rest of the solid, a dot a dangling bond, and (g) one molecule or atom in the gas.", "surface": "Si(100)-(2×1), with one H on each dimer atom. Ge took the place of three of the Si atoms that bind the reacting atom to the solid.", "molecules": ["HCl, hydrogen chloride"], "series": [{"series": "A molecule breaks one of a surface atom's bonds (the proton's relay: none; the surface: Si(100)-(2×1), with one H on each dimer atom; the site: 1; the bond: to *GeH (a dimer bond); the atom's end groups: H; the atom's bonds to the solid: 3; the atom's replaced neighbours: 3 Ge)", "what_changes": "the etchant", "here": "HCl"}, {"series": "A molecule breaks one of a surface atom's bonds (the etchant: HCl; the proton's relay: none; the surface: Si(100)-(2×1), with one H on each dimer atom; the site: 1; the atom's end groups: H; the atom's bonds to the solid: 3; the atom's replaced neighbours: 3 Ge; the kind of bond: one to the solid)", "what_changes": "the bond", "here": "to *GeH (a dimer bond)"}, {"series": "A molecule breaks one of a surface atom's bonds (the etchant: HCl; the proton's relay: none; the surface: Si(100)-(2×1), with one H on each dimer atom; the site: 1; the atom's end groups: H; the atom's bonds to the solid: 3; the kind of bond: one to the solid)", "what_changes": "the atom's replaced neighbours, and where an atom has unlike bonds the one that breaks", "here": "3 Ge, bond to *GeH (a dimer bond)"}], "method": {"slab": "The slab was cut from the bulk crystal, with 7 atomic layers and an H-capped back. The lowest 2 layers and their H are held. For this record DFT relaxed all but the 32 held atoms of the slab's 80 (Ge₃Si₅₃H₂₄), in a periodic cell of 10.87 by 10.87 Å at 90° (1.18 nm²) that is 25 Å high.", "dft": "Plane-wave PAW DFT, with a cutoff of 510 eV (around which the plane waves fade out), a 2×2 mesh of k-points shifted from Γ by 0.5 and 0.5 of a step, Gaussian smearing of 0.01 eV and a dipole correction. Each gas is one molecule in a box, at the same cutoff. Structures were converged on r²SCAN+rVV10's own forces, to 0.03 eV/Å unless a doubt says otherwise, by our optimiser, in which a learned potential only chooses the next point. Each energy is then a single point with a search for lower electronic states, magnetic ones included. The values in HSE06-D3(BJ), rev-vdW-DF2, RPBE and ωB97M-V are such single points on r²SCAN+rVV10's structures, and not those methods' own minima or saddles. RPBE has no dispersion term, so can put a state that dispersion binds, as it does a large adsorbed molecule, far too high.", "search": "Paths were searched with the potential PET-MAD (PET-MAD-S 1.6, learned from r²SCAN without spin), with D3(BJ) added. From 1 choice of reacting atoms it relaxed 112 poses with the bonds half made, tried to climb from 16 of them to saddles, and drove the bonds from 10 other starts, and found 22 paths, repeats included. 2 of the lowest paths were then tried in DFT. The record gives one that runs downhill from the gas if there is one, and otherwise the lowest, preferring those without side reactions. Each saddle has a negative curvature in DFT, and was followed down on both sides. A lower path, or another reaction altogether, may exist. Any barrier between the gas and the path's start wasn't searched for in DFT. Beside those counts, a second search from 39 new starts, with another learned potential, offered DFT one further path. The lowest product was also sought by a second search, from new starts.", "clusters": "A value “on a cluster” is the slab's in ωB97M-V, plus the named method's less ωB97M-V's on H15ClGe3Si6, which is cut from each structure around the reacting atoms, with H on its 12 cut bonds. A gas is its own cluster. Those runs are the DFT code's, all-electron and scalar-relativistic, with the functionals in x2c-TZVPPall with added diffuse functions, and with no counterpoise correction. CCSD(T) is on restricted Hartree–Fock orbitals, with a frozen core and frozen natural orbitals, in x2c-TZVPPall, and MP2 adds the step to x2c-QZVPPall with diffuse functions, without extrapolating. Whatever the cluster leaves out, such as most of a molecule's binding by dispersion, stays the hybrid's. As a test of the cut, the change from r²SCAN+rVV10 to ωB97M-V in the barrier differs by 0.01 eV between cluster and slab, or 1% of that value.", "zero_point_terms": "They are harmonic, from the vibrations of 10 atoms at and around the reacting bonds, with all the others held.", "warnings": "The optimiser's points go through the program's interface for dynamics, which can warn of a trajectory's energy whenever the search jumps to an unrelated structure. A real change of electronic state at a given structure shows against its single point, and is then listed as a doubt."}, "known_errors": ["Where 17 saddles from the same search were set against experiments, mostly for small molecules on silicon and metals, r²SCAN+rVV10's energy from the gas was off by 0.38 eV on average (70% of their mean size), and too low in 16. Against seven measured activation energies of eliminations from silanes, halodisilanes and germanes in the gas, r²SCAN+rVV10 with zero-point terms was off by 0.18 eV on average (8%), and missed our mark on the changes between like reactions (0.28 eV off, or about 100% of their mean size). On those molecules ωB97M-V (7%) and CCSD(T) (5%) met our marks. The highest step of one atom's removal didn't predict the measured activation energies of eight whole etches of Si and SiO₂, and missed our mark. Three of those, all by halogens or their atoms, had a stage for which no path to a stable product was found, and the other five were off by 0.8 eV on average (about 80%).", "In a random 44 steps with a whole barrier, a harder search from another seed moved that by a mean 0.04 eV (3%), and lowered no highest saddle by over 0.05 eV, but in two it found only a barrier 0.3 or 0.5 eV (5 or 48%) higher. Of eight with a partial or stray path, it lowered one by 1.05 eV (75% of those barriers' mean). Of 11 with no barrier, it gave a saddle in one. ", "Energies are electronic ones, extrapolated to no smearing, with no zero-point, thermal or entropy terms and no spin–orbit coupling. They hold for this slab and coverage, and the slab's size wasn't varied for this case."], "doubts": ["This is the flat monohydride, whereas a wafer that was last cleaned in HF is rougher and richer in H."], "reacting_bonds": {"mechanism_searched": "The reacting Si atom gains Cl, and the Ge atom from which it parts gains H.", "site_and_mechanism": "directly", "bonds_to_form": ["Si49–Cl81", "Ge52–H82"], "bonds_to_break": ["Cl81–H82", "Si49–Ge52"]}, "outcome": "One saddle was found on the path.", "values": [{"quantity": "barrier", "definition": "The energy of the saddle less that of the path's start.", "eV": {"r²SCAN+rVV10": 1.31, "CCSD(T) on a cluster": 1.62, "HSE06-D3(BJ)": 1.42, "rev-vdW-DF2": 1.19, "RPBE": 1.47, "ωB97M-V": 1.54}, "agreement": "The slab's 4 methods with dispersion span 0.35 eV, or 27% of r²SCAN+rVV10's value.", "zero_point_term_to_add_eV": {"r²SCAN+rVV10": -0.04}}, {"quantity": "saddle's energy from the gas", "definition": "The energy of the saddle less that of the reactants apart. It's negative where the saddle lies below the gas's level.", "eV": {"r²SCAN+rVV10": 1.18, "CCSD(T) on a cluster": 1.47, "HSE06-D3(BJ)": 1.25, "rev-vdW-DF2": 1.07, "RPBE": 1.56, "ωB97M-V": 1.39}, "agreement": "The slab's 4 methods with dispersion agree on the sign, and span 0.32 eV, or 27% of r²SCAN+rVV10's value. RPBE, without dispersion, has the same sign as r²SCAN+rVV10.", "zero_point_term_to_add_eV": {"r²SCAN+rVV10": -0.03}}, {"quantity": "reverse barrier", "definition": "The energy of the saddle less that of the path's end.", "eV": {"r²SCAN+rVV10": 2.01, "CCSD(T) on a cluster": 2.28, "HSE06-D3(BJ)": 2.08, "rev-vdW-DF2": 1.84, "RPBE": 1.88, "ωB97M-V": 2.28}, "agreement": "The slab's 4 methods with dispersion span 0.44 eV, or 22% of r²SCAN+rVV10's value.", "zero_point_term_to_add_eV": {"r²SCAN+rVV10": -0.09}}, {"quantity": "largest rise", "definition": "Each method's own largest rise from one state to a later one, between the reactants and the products, among the states that it calculated. In r²SCAN+rVV10 it's from the path's start to the saddle.", "eV": {"r²SCAN+rVV10": 1.31, "CCSD(T) on a cluster": 1.62, "HSE06-D3(BJ)": 1.42, "rev-vdW-DF2": 1.19, "RPBE": 1.56, "ωB97M-V": 1.54}, "agreement": "The slab's 4 methods with dispersion span 0.35 eV, or 27% of r²SCAN+rVV10's value.", "zero_point_term_to_add_eV": {"r²SCAN+rVV10": -0.04}}, {"quantity": "adsorption energy", "definition": "The energy of the path's start less that of the reactants apart. It's negative where the gas binds, before it reacts. Only places near the reacting sites were searched.", "eV": {"r²SCAN+rVV10": -0.13, "CCSD(T) on a cluster": -0.15, "RPBE": 0.09, "ωB97M-V": -0.15}, "zero_point_term_to_add_eV": {"r²SCAN+rVV10": 0.01}}, {"quantity": "reaction energy", "definition": "The energy of the path's end less that of the reactants apart. It's negative where the step releases energy. The product is the minimum in which this path ends, and may not be the lowest.", "eV": {"r²SCAN+rVV10": -0.83, "CCSD(T) on a cluster": -0.8, "HSE06-D3(BJ)": -0.83, "rev-vdW-DF2": -0.77, "RPBE": -0.32, "ωB97M-V": -0.89}, "agreement": "The slab's 4 methods with dispersion agree on the sign, and span 0.12 eV, or 14% of r²SCAN+rVV10's value. RPBE, without dispersion, has the same sign as r²SCAN+rVV10.", "zero_point_term_to_add_eV": {"r²SCAN+rVV10": 0.06}}], "rate_constants": {"about": "log₁₀ of rates in s⁻¹ over one saddle at one site, by harmonic transition-state theory. Each takes its method's energies, and r²SCAN+rVV10's quantum vibrations of the atoms that the zero-point terms cover, with those under 50 cm⁻¹ raised to that. The spread is that of the methods with dispersion. It isn't the whole error, since tunnelling, other paths, anharmonic motion and the other atoms' entropy are left out. None is given where a barrier is too low for the theory, or from a molecule that the method binds by under 3kT. They haven't been checked against measurements, and aren't rates of growth or etching.", "tables": [{"of": "From the gas over the saddle. It's for a free site and an ideal gas at 1 Torr, and holds while adsorbed molecules mostly desorb again. None is given where they would mostly fill the site.", "rates": [{"celsius": 25, "log10_per_second": {"r²SCAN+rVV10": -16.4, "CCSD(T) on a cluster": -21.5, "HSE06-D3(BJ)": -17.8, "rev-vdW-DF2": -14.7, "RPBE": -23.0, "ωB97M-V": -20.1}, "spread_in_decades": 6.8}, {"celsius": 250, "log10_per_second": {"r²SCAN+rVV10": -8.0, "CCSD(T) on a cluster": -10.9, "HSE06-D3(BJ)": -8.8, "rev-vdW-DF2": -7.0, "RPBE": -11.8, "ωB97M-V": -10.1}, "spread_in_decades": 3.9}, {"celsius": 600, "log10_per_second": {"r²SCAN+rVV10": -3.4, "CCSD(T) on a cluster": -5.2, "HSE06-D3(BJ)": -3.9, "rev-vdW-DF2": -2.8, "RPBE": -5.7, "ωB97M-V": -4.7}, "spread_in_decades": 2.4}]}, {"of": "From the path's start over the saddle. The molecule can desorb instead, so this doesn't rank gases by how readily they react.", "rates": [{"celsius": 25, "log10_per_second": {"r²SCAN+rVV10": -10.2, "CCSD(T) on a cluster": -15.6, "HSE06-D3(BJ)": -12.1, "rev-vdW-DF2": -8.2, "RPBE": null, "ωB97M-V": -14.2}, "spread_in_decades": 7.4}, {"celsius": 250, "log10_per_second": {"r²SCAN+rVV10": null, "CCSD(T) on a cluster": null, "HSE06-D3(BJ)": -2.3, "rev-vdW-DF2": null, "RPBE": null, "ωB97M-V": -3.5}}]}, {"of": "Backwards from the path's end over the saddle.", "rates": [{"celsius": 25, "log10_per_second": {"r²SCAN+rVV10": -19.9, "CCSD(T) on a cluster": -24.5, "HSE06-D3(BJ)": -21.1, "rev-vdW-DF2": -17.1, "RPBE": -17.8, "ωB97M-V": -24.5}, "spread_in_decades": 7.4}, {"celsius": 250, "log10_per_second": {"r²SCAN+rVV10": -5.8, "CCSD(T) on a cluster": -8.4, "HSE06-D3(BJ)": -6.5, "rev-vdW-DF2": -4.2, "RPBE": -4.6, "ωB97M-V": -8.4}, "spread_in_decades": 4.2}, {"celsius": 600, "log10_per_second": {"r²SCAN+rVV10": 1.8, "CCSD(T) on a cluster": 0.2, "HSE06-D3(BJ)": 1.3, "rev-vdW-DF2": 2.7, "RPBE": 2.5, "ωB97M-V": 0.2}, "spread_in_decades": 2.5}]}]}, "notes": ["A separate search over sites and conformers found no product of this equation alone that lies more than 0.05 eV below this path's."], "states": {"about": "All of these are r²SCAN+rVV10's, unless a key names another method. An atom's number is its place in the cell, and a bonded neighbour is any atom within about 1.3 times the sum of the covalent radii, which at a saddle can be a mere contact. Energies count from the surface before the step, with any arriving gas far away. An imaginary wavenumber is from DFT's curvature along a direction that the optimiser's model gave, so its size is a lower limit. Stiff vibrations are the harmonic ones above 1300 cm⁻¹, of the atoms around the reacting bonds alone. Bader's charges are left out where their basins were doubtful, and on a slab with covalent bonds between like atoms, where their signs can mislead. Löwdin's are on another scale, and are too positive by the electrons that their orbitals miss, as their mean shows. A slab's gap and edges are those of the whole thin slab at its k-points, surface states and underside included, so they aren't the material's own. Those points omit Γ, so they can overstate even the slab's gap, and serve only to compare states. Where a molecule has no bound empty level, its LUMO is a state of its box. The dipole is the whole cell's, and is positive where its positive end is on top.", "in_order": [{"state": "the surface before the step", "is": "a minimum", "lengths_Å": {"Si49–Ge52": 2.44}, "stiff_vibrations_per_cm": [2065, 2163], "bonded_neighbours_Å": {"Si49": "H73 1.49, Ge48 2.38, Ge41 2.38, Ge52 2.44", "Ge52": "H76 1.54, Si43 2.39, Si44 2.39, Si49 2.44"}, "loewdin_charges_e": {"Si49": 0.23, "Ge52": 0.02, "mean of all atoms": 0.04}, "gap_eV": {"r²SCAN+rVV10": 1.69, "HSE06-D3(BJ)": 2.12}, "band_edges_from_the_vacuum_eV": {"r²SCAN+rVV10": {"highest_filled": -5.19, "lowest_empty": -3.5}, "HSE06-D3(BJ)": {"highest_filled": -5.43, "lowest_empty": -3.31}}, "dipole_e_Å": 0.04}, {"state": "the arriving gas", "is": "a molecule of HCl", "lengths_Å": {"Cl81–H82": 1.28}, "stiff_vibrations_per_cm": [2972], "bonded_neighbours_Å": {"Cl81": "H82 1.28", "H82": "Cl81 1.28"}, "loewdin_charges_e": {"Cl81": -0.19, "H82": 0.28, "mean of all atoms": 0.05}, "homo_lumo_gap_eV": {"r²SCAN+rVV10": 7.77, "HSE06-D3(BJ)": 8.29}}, {"state": "the path's start", "is": "a minimum", "energy_eV": -0.13, "lengths_Å": {"Si49–Cl81": 4.07, "Ge52–H82": 3.25, "Cl81–H82": 1.28, "Si49–Ge52": 2.44}, "stiff_vibrations_per_cm": [2051, 2149, 2925], "bonded_neighbours_Å": {"Si49": "H73 1.49, Ge48 2.38, Ge41 2.39, Ge52 2.44", "Ge52": "H76 1.54, Si43 2.39, Si44 2.40, Si49 2.44", "Cl81": "H82 1.28", "H82": "Cl81 1.28"}, "loewdin_charges_e": {"Si49": 0.22, "Ge52": 0.01, "Cl81": -0.18, "H82": 0.27, "mean of all atoms": 0.04}, "gap_eV": {"r²SCAN+rVV10": 1.69, "HSE06-D3(BJ)": 2.12}, "dipole_e_Å": -0.04}, {"state": "the saddle", "is": "a saddle", "energy_eV": 1.18, "lengths_Å": {"Si49–Cl81": 3.09, "Ge52–H82": 1.8, "Cl81–H82": 1.93, "Si49–Ge52": 2.97}, "angles_deg": {"H82–Cl81–Si49": 29, "Ge52–Si49–Cl81": 65, "Cl81–H82–Ge52": 123, "Si49–Ge52–H82": 31}, "imaginary_wavenumber_per_cm": 609, "stiff_vibrations_per_cm": [1468, 2104, 2213], "bonded_neighbours_Å": {"Si49": "H73 1.48, H82 1.69, Ge41 2.38, Ge48 2.38, Ge52 2.97", "Ge52": "H76 1.53, H82 1.80, Si43 2.38, Si44 2.39, Si49 2.97", "Cl81": "none", "H82": "Si49 1.69, Ge52 1.80"}, "loewdin_charges_e": {"Si49": 0.41, "Ge52": 0.24, "Cl81": -0.52, "H82": 0.05, "mean of all atoms": 0.04}, "gap_eV": {"r²SCAN+rVV10": 1.71, "HSE06-D3(BJ)": 2.14}, "dipole_e_Å": -0.43}, {"state": "the path's end", "is": "a minimum", "energy_eV": -0.83, "lengths_Å": {"Si49–Cl81": 2.07, "Ge52–H82": 1.52, "Cl81–H82": 2.69, "Si49–Ge52": 4.34}, "stiff_vibrations_per_cm": [2074, 2150, 2174], "bonded_neighbours_Å": {"Si49": "H73 1.49, Cl81 2.07, Ge48 2.38, Ge41 2.38", "Ge52": "H82 1.52, H76 1.54, Si44 2.38, Si43 2.38", "Cl81": "Si49 2.07", "H82": "Ge52 1.52"}, "loewdin_charges_e": {"Si49": 0.54, "Cl81": -0.23, "H82": -0.01, "mean of all atoms": 0.04}, "gap_eV": {"r²SCAN+rVV10": 1.73, "HSE06-D3(BJ)": 2.16}, "dipole_e_Å": -0.07}]}, "structures": {"about": "Positions in Å of the reacting groups and the atoms that hold them, with the vacuum along +z. The minima and saddles are r²SCAN+rVV10's. The slab is periodic in its plane, so two bonded atoms may be printed a cell apart.", "the path's start": "Ge41 4.15 6.74 13.77; Si43 3.99 1.41 13.72; Si44 6.75 4.17 13.74; Ge48 1.41 4.00 13.75; Si49 3.22 4.93 15.00; Ge52 4.95 3.20 14.98; H73 2.83 5.28 16.40; H76 5.34 2.77 16.41; Cl81 5.49 5.43 18.35; H82 4.62 4.60 17.90", "the saddle": "Ge41 4.17 6.78 13.82; Si43 3.94 1.36 13.67; Si44 6.79 4.20 13.77; Ge48 1.42 3.97 13.72; Si49 3.04 5.09 15.06; Ge52 5.12 2.97 14.97; H73 2.43 5.44 16.36; H76 5.48 2.46 16.37; Cl81 5.33 5.45 17.11; H82 4.39 4.39 15.80", "the path's end": "Ge41 4.14 6.77 13.77; Si43 4.02 1.37 13.73; Si44 6.79 4.13 13.73; Ge48 1.38 4.02 13.77; Si49 2.48 5.67 15.08; Ge52 5.55 2.60 15.08; H73 1.45 6.71 15.32; H76 6.57 1.59 15.62; Cl81 3.06 5.10 16.98; H82 4.89 3.26 16.29"}, "run_times": ["r²SCAN+rVV10 relaxation, with the learned potential PET-MAD choosing the steps, 6 runs (80 to 82 atoms): 27 to 47 s each on 16 vCPUs (AMD EPYC, Intel Xeon).", "r²SCAN+rVV10 single point, with a search for lower electronic states, 9 runs (80 to 82 atoms): 51 to 136 s each on 16 vCPUs (AMD EPYC, Intel Xeon).", "search for the step's paths with the learned potential PET-MAD and D3(BJ) (82 atoms): 1,739 s on 16 vCPUs (AMD EPYC).", "starts for a second search with the learned potential PET-MAD and D3(BJ) (82 atoms): 258 s on 8 vCPUs (AMD EPYC).", "searches for saddles and their ends with a learned potential, and not DFT (82 atoms): 18 s on one shared H100.", "single points on a second search's paths with the learned potential PET-MAD and D3(BJ) (82 atoms): 40 s on 4 vCPUs (AMD EPYC).", "r²SCAN+rVV10 relaxation of a molecule in the DFT code, with the learned potential PET-MAD choosing the steps (2 atoms): 11 s on 8 vCPUs (AMD EPYC).", "r²SCAN+rVV10 single point of a molecule in the DFT code, with a search for lower electronic states (2 atoms): 14 s on 8 vCPUs (AMD EPYC).", "r²SCAN+rVV10 search for saddles and their ends in the DFT code, with the learned potential PET-MAD choosing the steps (82 atoms): 468 s on 16 vCPUs (AMD EPYC).", "search for the lowest product with the learned potential PET-MAD and D3(BJ) (82 atoms): 138 s on 16 vCPUs (Intel Xeon).", "first guesses at the step's saddles with the learned potential PET-MAD and D3(BJ) (82 atoms): 300 s on 16 vCPUs (AMD EPYC).", "relaxations with a learned potential, and not DFT (82 atoms): 22 s on one shared H100.", "checks of the proposed structures with the learned potential PET-MAD and D3(BJ) (82 atoms): 16 s on 8 vCPUs (AMD EPYC).", "rev-vdW-DF2 single point of a molecule in the DFT code, with a search for lower electronic states (2 atoms): 8 s on 8 vCPUs (AMD EPYC).", "RPBE single point of a molecule in the DFT code, with a search for lower electronic states (2 atoms): 5 s on 8 vCPUs (AMD EPYC).", "HSE06-D3(BJ) single point of a molecule in the DFT code, with a search for lower electronic states (2 atoms): 11 s on 8 vCPUs (AMD EPYC).", "ωB97M-V single point of a molecule in the DFT code, with a search for lower electronic states (2 atoms): 29 s on 8 vCPUs (AMD EPYC).", "rev-vdW-DF2 single point, with a search for lower electronic states (80 atoms): 41 s on 16 vCPUs (AMD EPYC).", "RPBE single point, with a search for lower electronic states (80 atoms): 48 s on 16 vCPUs (AMD EPYC).", "HSE06-D3(BJ) single point, with a search for lower electronic states (80 atoms): 12 s on one H200.", "ωB97M-V single point, with a search for lower electronic states (80 atoms): 27 s on one H200.", "rev-vdW-DF2 single points on 3 structures in the DFT code, with a search for lower electronic states (82 atoms): 159 s on 16 vCPUs (AMD EPYC).", "RPBE single points on 3 structures in the DFT code, with a search for lower electronic states (82 atoms): 113 s on 16 vCPUs (Intel Xeon).", "HSE06-D3(BJ) single points on 3 structures in the DFT code, with a search for lower electronic states (82 atoms): 37 s on one H200.", "ωB97M-V single points on 3 structures in the DFT code, with a search for lower electronic states (82 atoms): 91 s on one H200.", "r²SCAN+rVV10 force constants by finite differences in the DFT code, 4 runs (80 to 82 atoms): 322 to 461 s each on 16 vCPUs (AMD EPYC, Intel Xeon).", "r²SCAN+rVV10 force constants by finite differences in the DFT code (2 atoms): 21 s on 8 vCPUs (AMD EPYC).", "single points of a molecule or a capped cluster in HSE06-D3(BJ), ωB97M-V, r²SCAN+rVV10, in a triple-zeta basis, in the DFT code, 5 runs (2 to 25 atoms): 4 to 93 s each on 8 vCPUs (AMD EPYC, Intel Xeon).", "CCSD(T) of a molecule or a capped cluster in a triple-zeta basis, with MP2 in a quadruple-zeta one, in the DFT code, 4 runs (23 to 25 atoms): 108 to 311 s each on 32 vCPUs (AMD EPYC, Intel Xeon).", "CCSD(T) of a molecule or a capped cluster in a triple-zeta basis, with MP2 in a quadruple-zeta one, in the DFT code (2 atoms): 4 s on 8 vCPUs (AMD EPYC)."]}